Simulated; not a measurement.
{"series": "Crystals of M2(tBu)4(C2H6NO)2 (tBu is C[C-](C)C; C2H6NO is CN(C)[O-])", "what_changes": "the metal M, or the crystal's form", "about": "These values are gathered from the members' own records, and the series may have further members that aren't given here. A pair of members is compared in the methods that have both. The methods disagree on it if two put it in opposite orders, each by more than any stated margin, and it's otherwise too close to tell if one is within that margin. Signs are counted likewise. A percentage is null where the mean size is within the margin. Agreement between methods doesn't show that they're right.", "quantities": [{"quantity": "the static energy of sublimation, in kJ/mol", "methods_and_checks": ["Plane-wave PAW DFT in VASP 6.6.1, at 520 eV, without spin–orbit coupling. rev-vdW-DF2 relaxed the crystal, with its cell and in its starting symmetry unless a mode at Γ proved clearly unstable, and the free molecule. r²SCAN-D4, r²SCAN+rVV10 and, in all but the dearest crystals, PBE0-D4 are single points on those structures. The compound is taken to stay this crystal and to evaporate whole: melting, other crystal forms, the loss of a ligand and decomposition weren't calculated, so a value doesn't show that it can be sublimed. In a check against measurements, rev-vdW-DF2 met our marks for enthalpies and temperatures, but missed our mark for changes between like compounds. They're mostly halides, carbonyls, cyclopentadienyls and β-diketonates, with no amide or alkoxide. Some vibrations, single points and gases' shapes were redone after its first scores. On 69 measured crystals the enthalpy's mean error was 13% in rev-vdW-DF2, 13% in r²SCAN-D4, 19% in r²SCAN+rVV10 and 11% in PBE0-D4, with biases of +8%, +3%, +17% and +3%. Part of that is the measurements', as two of one compound differ by 13% on average, in the 39 that have several. In rev-vdW-DF2 the change between 92 like pairs was off by 14 kJ/mol (81% of its mean size), with the right sign in 40 of the 53 changes of 10 kJ/mol or more. On 29, the kelvins at which a measured pressure is reached were off by 8%, 12%, 8% and 12%, in that order of methods, and the pressures by a mean 1.0, 1.6, 1.0 and 1.7 powers of ten. For the 16 metal-organics, hypothetical packings included, log10 of the calculated pressure over the measured one averaged +1.2, +1.9, +0.1 and +2.4, and 9 M(acac)3's entropies of sublimation were 12 to 20% too high, which r²SCAN+rVV10's high enthalpies offset. Hypothetical packings were off by 24% in 25 enthalpies and 15% in 6 temperatures, in rev-vdW-DF2. The worst temperature, ZrBr4's, was off by -44%."], "members": [{"member": "Ga2(tBu)4(C2H6NO)2 in P-1, COD 7013675", "rev-vdW-DF2": 146.9, "r²SCAN-D4": 133.5, "r²SCAN+rVV10": 153.8, "PBE0-D4": 122.4}, {"member": "In2(tBu)4(C2H6NO)2 in P-1, hypothetical, packed as its analogue in COD 7013675", "note": "In is larger than Ga, and has few and small ligands here, so the real compound may well form bridges, and be far less volatile.", "rev-vdW-DF2": 142.9, "r²SCAN-D4": 128.1, "r²SCAN+rVV10": 149.8, "PBE0-D4": 119.5}], "agreement": {"margin": 2.0, "all methods": {"on_each_member's_sign": {"agree": 2, "disagree": 0}, "on_each_pair's_order": {"agree": 1, "disagree": 0}}, "r²SCAN-D4 against rev-vdW-DF2": {"on_each_member's_sign": {"agree": 2, "disagree": 0}, "on_each_pair's_order": {"agree": 1, "disagree": 0}, "mean_difference": -14.1, "mean_absolute_difference_as_percent_of_the_mean_size": 9.7, "mean_absolute_difference_in_changes_between_members_as_percent_of_their_mean_size": 35.0}, "r²SCAN+rVV10 against rev-vdW-DF2": {"on_each_member's_sign": {"agree": 2, "disagree": 0}, "on_each_pair's_order": {"agree": 1, "disagree": 0}, "mean_difference": 6.9, "mean_absolute_difference_as_percent_of_the_mean_size": 4.8, "mean_absolute_difference_in_changes_between_members_as_percent_of_their_mean_size": 0.0}, "PBE0-D4 against rev-vdW-DF2": {"on_each_member's_sign": {"agree": 2, "disagree": 0}, "on_each_pair's_order": {"agree": 1, "disagree": 0}, "mean_difference": -24.0, "mean_absolute_difference_as_percent_of_the_mean_size": 16.5, "mean_absolute_difference_in_changes_between_members_as_percent_of_their_mean_size": 27.5}}}]}